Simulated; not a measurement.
{"formula": "ZrGa3", "space_group": "Pm-3m", "property": "orbital make-up of the electronic states", "method": {"name": "r²SCAN, with Löwdin's projections of the states", "program": "our DFT code", "known_error": "In our tests on 61 crystals, our DFT code and VASP agreed within 0.05 eV on a centre and 1 point on a share nine times in ten, but another choice of orbitals often changes a share by 10 to 60% of itself, and typically moves a centre by 0.1 eV, or by 0.3 for an early metal's d and 0.7 for a metal's p."}, "notes": ["Our DFT code projects the states on free atoms' orbitals, made orthogonal by Löwdin's method, and our own script averages over energy, so counts and shares are approximate.", "A shell's centre is the mean energy of the middle 80% of its filled states, over all its element's atoms, and its marks are the means around their 10% and 90% points. Its count includes its share of the bonds, so a formally empty shell has one too.", "Energies are from the Fermi level, and states are counted down to −17 eV. A shell may have gaps between its marks, so its centre is a mean and needn't be a level. Weight in a distant band can pull a mark far out, and the centre too.", "Densities of states are of both spins, and are converged to about 5%, except beside narrow peaks and in dips. Those at the Fermi level are averaged over about 0.1 eV, so beside a steep edge they take in its tail.", "The rest of the states lies in shells that aren't named, such as most elements' outer s, or in no orbital, as between the atoms. Most metals' empty p shells aren't projected on, so their neighbours' counts and shares take in part of that weight."], "caution": "The crystal's structure or ground state is in some doubt; see the notes after the results.", "values": {"filled_shells": {"Zr 4d": {"electrons_per_atom": 3.3, "centre_eV": -3.03, "lower_mark_eV": -6.9, "upper_mark_eV": -0.8}, "Ga 4s": {"electrons_per_atom": 1.1, "centre_eV": -6.85, "lower_mark_eV": -10.4, "upper_mark_eV": -2.1}, "Ga 4p": {"electrons_per_atom": 2.0, "centre_eV": -4.27, "lower_mark_eV": -9.1, "upper_mark_eV": -1.3}}, "states_at_the_fermi_level_per_eV_per_atom": 0.36, "mean_states_per_eV_per_atom_in_ranges_from_the_fermi_level": {"−1.5 to 0 eV": 0.29, "−0.3 to 0 eV": 0.35, "0 to 0.3 eV": 0.49, "0 to 1.5 eV": 0.5}, "shares_at_the_fermi_level_percent": {"Ga 4p": 39, "Zr 4d": 35, "Ga 4s": 21, "the rest": 4}, "states_at_the_fermi_level_per_eV_per_atom_of_its_element": {"Zr 4d": 0.5, "Ga 4s": 0.1, "Ga 4p": 0.19}}, "structure": {"cell": {"a": 4.09}, "sites": [["Zr", "1a", 0, 0, 0], ["Ga", "3c", 0, 0.5, 0.5]], "relaxed_in": "r²SCAN", "starting_structure": "a calculated one from the Alexandria database"}, "ground_state": {"method": "r²SCAN", "program": "our DFT code", "energy_above_hull_meV_per_atom": 40, "magnetic_order": "none"}, "notes_on_the_results": {"notes": ["Within 1.5 eV of the Fermi level the density of states, per eV and atom and averaged over about 0.1 eV, is highest (0.87) at the upper end of that range. Within 1.5 eV of the Fermi level it is lowest (0.22) at −0.40 eV.", "The remaining notes are on the crystal's structure and ground state.", "The crystal lies 40 meV per atom above another structure of this formula, one from the Materials Project in space group I4/mmm."]}, "run_times": {"this_property": ["Our DFT code, r²SCAN single point with density of states (4 atoms, 9×9×9 k-mesh, 16×16×16 k-mesh for the density of states): 14 s on 4 vCPUs (Intel Xeon)."]}}